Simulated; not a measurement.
{"formula": "TmRuGa3", "space_group": "Pm-3m", "property": "optical response and colour of a metal", "method": {"name": "r²SCAN", "program": "our DFT code", "known_error": "In our tests on 21 metals, its reflectance near 633 nm missed the measured one by 4 percentage points in the median, but by 19 to 28 in copper, TiN and AuAl₂, and in an earlier test by 38 in VN."}, "notes": ["The spectrum is that of independent particles, without local fields or spin–orbit coupling. The free electrons' damping isn't calculated, but taken as 0.1 eV. The transitions between bands are smeared by 0.1 eV, and their lifetimes, which would smooth peaks and dips, are left out.", "A reflectance is a flat surface's at normal incidence, and the colour is that of its mirror reflection in daylight. They and ε are means over polarisations. The film is free-standing and has that mean ε, and the sunlight is AM1.5G. The sphere is far smaller than the wavelength, and a value for a range is a mean over photon energy.", "The 4f electrons of Tm are held in the core, so every transition from or to them is missing.", "The lowest plasmon is taken as the first energy at which ε₁ rises through zero with an ε₂ under 2, or under 5 if that zero is sharp. The strongest peak of energy loss can lie far higher. Over 8 eV ε₁ often grazes zero, so the plasmon can be many eV wide, and another zero could have counted. Its energy hasn't been tested against measurement.", "The remaining notes are on the crystal's structure and ground state.", "Tm is calculated as trivalent, with its 4f electrons held in the core, so their moment and levels are left out. Its PAW file is pslibrary's, regenerated with an added f projector that was set by agreement with VASP."], "structure": {"cell": {"a": 6.331}, "sites": [["Tm", "3c", 0, 0.5, 0.5], ["Ru", "3d", 0.5, 0, 0], ["Ga", "1b", 0.5, 0.5, 0.5], ["Ga", "8g", 0.2119, 0.2119, 0.2119]], "relaxed_in": "r²SCAN", "starting_structure": "a measured one from the Crystallography Open Database"}, "values": {"unscreened_plasma_energy_of_free_electrons_eV": 3.7, "lowest_plasmon_eV": 16.99, "interband_onset_eV": null, "reflectance_percent": {"450 nm": 50, "550 nm": 54, "633 nm": 57, "650 nm": 57}, "permittivity_at_633_nm": {"ε1": 3.3, "ε2": 27}, "interband_ε2": {"0.5 eV": 42, "0.75 eV": 24, "1 eV": 18, "1.25 eV": 17, "1.5 eV": 21, "2 eV": 25, "3 eV": 14, "5 eV": 11}, "colour_CIELAB": {"L*": 78, "a*": -1, "b*": 4, "C*": 4}, "sunlight_absorbed_by_an_opaque_piece_percent": 47, "daylight_through_a_10_nm_film_percent": 19, "absorption_of_a_small_sphere_in_water_um2_per_um3": {"400 to 700 nm": 13, "700 to 1350 nm": 4.8}, "mean_interband_ε2_from_800_to_2500_nm": 22}, "ground_state": {"method": "r²SCAN", "program": "our DFT code", "energy_above_hull_meV_per_atom": 0, "magnetic_order_without_4f_moments": "none"}, "notes_on_the_results": {"notes": ["The mean ε₁ first rises through zero at 0.95 eV, but with an ε₂ of 20 that is too damped to count as a plasmon. The lowest zero that is sharp, or has little loss, is the plasmon at 16.99 eV.", "Up to 8 eV, the mean ε₂ of the transitions between bands has local peaks of 29 at 1.8 eV and 15 at 3.9 eV. It is already over 1 at 0.3 eV, the lowest energy that is looked at, so no onset is given. A clear window, in which it stays under 1 just above the plasmon, is looked for only where the plasmon lies under 5 eV.", "Between 0.5 and 5 eV, a small sphere of it in water absorbs with its most prominent peak at 3.48 eV, where its cross-section for each volume is 27 μm² per μm³ and ε is 1.6 + 12i. By 5 eV that cross-section has risen further, to 49. The sphere's plasmon needs ε₁ near −3.5 and a small ε₂."]}, "run_times": {"this_property": ["Our DFT code, r²SCAN single point with independent-particle optics (15 atoms, 256 k-points, 106 empty bands): 15 min on 4 vCPUs (AMD EPYC)."]}}